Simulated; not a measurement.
{"formula": "BaSrF4", "space_group": "I4_1/amd", "property": "Seebeck coefficient against doping and temperature", "of": {"carriers": "electrons"}, "method": {"name": "Boltzmann equation at a constant relaxation time, on HSE06's bands with spin–orbit coupling, as our own script fitted them to its levels and r²SCAN's", "program": "The DFT code and BoltzTraP2 26.3.1", "known_error": "In our only tests with gaps over 1 eV in r²SCAN, on three oxides and TiCoSb, whose gaps reach 2.2 eV, it fell short of all 14 measured coefficients, typically by a third."}, "notes": ["BoltzTraP2 interpolated the bands from 83 k-points that symmetry leaves distinct, and misses further points near the edges by about 2 meV.", "Each mass is that of one parabolic band with as many electrons and the same conductivity or Seebeck coefficient.", "The values without an axis are for grains of all orientations side by side.", "While one sign of carrier conducts, the coefficient depends on how the relaxation time changes with energy, and not on its length. The second set of values has scattering in proportion to the density of states, which in doped crystals missed measurements by more, nearly always falling short, and sometimes had the wrong sign.", "The highest power factor is sought among the dopings of 10¹⁷ to 10²¹ per cm³ that give the coefficient the carriers' own sign, and leave the Fermi level within 0.5 eV of the gap.", "Doping only moves the Fermi level in the static crystal's bands, which is crude at 10²¹ per cm³. Phonon drag and polarons are left out, and whether the crystal can be so doped or so heated isn't calculated.", "The remaining notes are on the crystal's structure and ground state.", "The gap of a halide in r²SCAN is typically 25 to 35% too narrow, by our tests."], "caution": "Some of these results are doubtful; see the notes after them.", "structure": {"origin_choice": 2, "cell": {"a": 6.012, "c": 11.922}, "sites": [["Ba", "4a", 0, 0.75, 0.125], ["Sr", "4b", 0, 0.25, 0.375], ["F", "16f", 0.2665, 0, 0]], "relaxed_in": "r²SCAN", "starting_structure": "a calculated one from the Alexandria database"}, "values": {"net_doping_per_cm3": [1e+18, 1e+19, 1e+20, 1e+21], "seebeck_coefficient_microvolt_per_K": {"300 K": [-406, -215, -69, null], "600 K": [-496, -300, -126, null], "900 K": [-550, -354, -170, null]}, "seebeck_coefficient_with_scattering_by_density_of_states_microvolt_per_K": {"300 K": [-357, -173, -44, null], "600 K": [-448, -254, -90, null], "900 K": [-500, -304, -126, null]}, "seebeck_coefficient_by_axis_microvolt_per_K": {"a": {"300 K": [-406, -215, -69, null], "600 K": [-496, -300, -126, null], "900 K": [-551, -354, -170, null]}, "c": {"300 K": [-406, -215, -68, null], "600 K": [-496, -301, -127, null], "900 K": [-550, -353, -168, null]}}, "conductivity_over_relaxation_time_1e18_per_ohm_m_s": {"300 K": [0.055, 0.55, 5.3, null], "600 K": [0.054, 0.53, 5.2, null], "900 K": [0.052, 0.52, 5.1, null]}, "conductivity_over_relaxation_time_by_axis_1e18_per_ohm_m_s": {"a": {"300 K": [0.054, 0.54, 5.3, null], "600 K": [0.053, 0.53, 5.2, null], "900 K": [0.052, 0.52, 5.1, null]}, "c": {"300 K": [0.056, 0.55, 5.3, null], "600 K": [0.054, 0.54, 5.3, null], "900 K": [0.053, 0.53, 5.2, null]}}, "fermi_level_above_the_conduction_band_bottom_eV": {"300 K": [-0.06, 0.01, 0.15, null], "600 K": [-0.17, -0.04, 0.13, null], "900 K": [-0.3, -0.12, 0.11, null]}, "conductivity_mass_in_electron_masses": {"300 K": [0.51, 0.52, 0.53, null], "600 K": [0.53, 0.53, 0.54, null], "900 K": [0.54, 0.54, 0.55, null]}, "seebeck_mass_in_electron_masses": {"300 K": [0.51, 0.51, 0.51, null], "600 K": [0.51, 0.51, 0.52, null], "900 K": [0.52, 0.52, 0.53, null]}, "highest_power_factor_over_relaxation_time_1e10_W_per_m_K2_s": {"300 K": 3.0, "600 K": 8.3, "900 K": 15}, "doping_at_that_power_factor_per_cm3": {"300 K": 3e+19, "600 K": 9e+19, "900 K": 2e+20}, "seebeck_coefficient_at_that_power_factor_microvolt_per_K": {"300 K": -132, "600 K": -131, "900 K": -129}, "gap_of_these_bands_eV": 8.74}, "ground_state": {"method": "r²SCAN", "program": "dft", "energy_above_hull_meV_per_atom": 14, "magnetic_order": "none"}, "notes_on_the_results": {"notes": ["The bands are r²SCAN's, corrected by a fit to HSE06's own levels at 50 k-points. Near the edges the fit misses a point that is left out of it by about 3 meV, on average.", "The bands have a gap of 8.74 eV, against a gap of 7.38 eV in r²SCAN with spin–orbit coupling.", "Within 0.3 eV of their bottom, the conduction bands have minima at Γ (one valley).", "A null Seebeck coefficient at one doping is where the Fermi level would lie over 0.5 eV beyond the gap, which wasn't calculated."]}, "run_times": {"this_property": ["r²SCAN+SOC single point with band energies, 5 runs (12 atoms, 75 k-points): from 12 s (bands at 16 k-points) to 28 s (bands at 76 k-points) on 16 vCPUs (Intel Xeon), summing to 81 s.", "Gaussian-process model of a hybrid's correction to the bands, 3 runs: 1 to 2 s each on 4 vCPUs (AMD EPYC), summing to 5 s.", "HSE06+SOC single point with band energies, 2 runs (12 atoms, 16 k-points, light settings): 2.4 min (bands at 25 k-points) and 2.4 min (bands at 20 k-points) on 16 vCPUs (Intel Xeon).", "BoltzTraP2, band interpolation and Boltzmann transport (12 atoms, 22 bands, 83 irreducible k-points): 8 s on 4 vCPUs (AMD EPYC).", "BoltzTraP2, band interpolation and search for valleys (12 atoms, 22 bands, 83 irreducible k-points): 3 s on 4 vCPUs (AMD EPYC).", "Together these used 1.7 vCPU-hours."]}}